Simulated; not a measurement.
{"formula": "MgCrO(PO4)", "space_group": "C2/c", "property": "band gap", "method": {"name": "HSE06, without phonons or spin–orbit coupling", "program": "dft", "known_error": "In our tests on 44 magnetic insulators of 3d metals, HSE06 missed the measured gap, mostly an edge of absorption, by 0.7 eV on average, and was usually too wide."}, "notes": ["Whether the gap is direct is judged in the zone of the magnetic cell, which is twice as large as the crystal's primitive cell and folds its bands.", "Excitations within a partly filled d shell can absorb light far below this gap.", "The remaining notes are on the crystal's structure and ground state.", "r²SCAN+U can choose the wrong magnetic order, or give one to a crystal that really has none."], "values": {"band_gap_eV": 4.01, "gap_type": "indirect", "least_direct_gap_eV": 4.09, "sizes_of_the_largest_moments_within_atomic_spheres_μB": {"Cr": 2.32}}, "structure": {"cell": {"a": 7.168, "b": 8.06, "c": 6.961, "beta": 117.42}, "sites": [["Mg", "4e", 0, 0.3148, 0.25], ["Cr", "4a", 0, 0, 0], ["P", "4e", 0, 0.6454, 0.25], ["O", "4e", 0, 0.0828, 0.25], ["O", "8f", 0.0284, 0.248, 0.5817], ["O", "8f", 0.183, 0.4799, 0.8602]], "relaxed_in": "r²SCAN+U (U = 1 eV on Cr)", "starting_structure": "a calculated one from the Alexandria database"}, "ground_state": {"method": "r²SCAN+U", "program": "dft", "energy_above_hull_meV_per_atom": 104, "band_gap_eV": 2.42, "magnetic_order": "antiferromagnetic"}, "run_times": {"this_property": ["HSE06 single point with band energies (32 atoms, 3×3×3 k-mesh, bands at 8 k-points, spin-polarised): 39 s on 16 vCPUs (AMD EPYC)."]}}